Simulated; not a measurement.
{"series": "recombinative desorption, as the site changes (reaction: CH₃* + H* → CH₄(g); crystal: Ge; face: (001)-2×1; cover of the other sites: none; site's atoms: Ge and Sn)", "what_changes": "the site", "about": "These values are gathered from the members' own records, and the series may have further members that aren't given here. A pair of members is compared in the methods that have both. The methods disagree on it if two put it in opposite orders, each by more than any stated margin, and it's otherwise too close to tell if one is within that margin. Signs are counted likewise. A percentage is null where the mean size is within the margin. Agreement between methods doesn't show that they're right.", "quantities": [{"quantity": "the barrier from the lowest earlier minimum on the surface to the saddle, in eV", "methods_and_checks": ["Plane-wave PAW DFT on slabs in the DFT code, with no zero-point terms. A learned potential proposed the structures, r²SCAN+rVV10 converged them, and any other method is a single point on those. This sort of step missed our check against measurements. Against 6 measured barriers to the desorption of H₂ from Si, Ge and diamond, and of HCl and HBr from Ge, with zero-point terms added and the lowest of our mechanisms for each, r²SCAN+rVV10 was off by 0.33 eV on average (15% of their mean size), and too high in 4. On the same structures the error was 0.34 eV (15%) in HSE06-D3(BJ), 0.43 eV (19%) in rev-vdW-DF2, 0.49 eV (21%) in RPBE. Of 8 differences over 0.3 eV between those cases, r²SCAN+rVV10 had the right sign in 8, and was off by 0.63 eV (39%) on average. Most of the references rest on desorption peaks with an assumed prefactor, and are uncertain by about 15%. The largest misses, on diamond, are each for one mechanism. RPBE has no dispersion term, so can put a state that dispersion binds, as it does a large adsorbed molecule, far too high. The methods' agreement is therefore also counted without it."], "members": [{"member": "at facing atoms of two dimer rows (Ge–CH₃ and Sn–H)", "r²SCAN+rVV10": 1.8, "HSE06-D3(BJ)": 1.91, "rev-vdW-DF2": 1.58, "RPBE": 1.76}, {"member": "at neighbouring atoms of two dimers in one row (Ge–CH₃ and Sn–H)", "r²SCAN+rVV10": 2.42, "HSE06-D3(BJ)": 2.56, "rev-vdW-DF2": 2.1, "RPBE": 2.17}, {"member": "at the two atoms of one dimer (Ge–CH₃ and Sn–H)", "note": "Its own record lists a doubt.", "r²SCAN+rVV10": 1.81, "HSE06-D3(BJ)": 1.84, "rev-vdW-DF2": 1.55, "RPBE": 1.59}], "agreement": {"margin": 0.03, "all methods but RPBE": {"on_each_member's_sign": {"agree": 3, "disagree": 0}, "on_each_pair's_order": {"agree": 2, "disagree": 0, "too_close_to_tell": 1}}, "all methods": {"on_each_member's_sign": {"agree": 3, "disagree": 0}, "on_each_pair's_order": {"agree": 2, "disagree": 0, "too_close_to_tell": 1}}, "HSE06-D3(BJ) against r²SCAN+rVV10": {"on_each_member's_sign": {"agree": 3, "disagree": 0}, "on_each_pair's_order": {"agree": 2, "disagree": 0, "too_close_to_tell": 1}, "mean_difference": 0.0933, "mean_absolute_difference_as_percent_of_the_mean_size": 4.6, "mean_absolute_difference_in_changes_between_members_as_percent_of_their_mean_size": 17.7}, "rev-vdW-DF2 against r²SCAN+rVV10": {"on_each_member's_sign": {"agree": 3, "disagree": 0}, "on_each_pair's_order": {"agree": 2, "disagree": 0, "too_close_to_tell": 1}, "mean_difference": -0.267, "mean_absolute_difference_as_percent_of_the_mean_size": 13.3, "mean_absolute_difference_in_changes_between_members_as_percent_of_their_mean_size": 16.1}, "RPBE against r²SCAN+rVV10": {"on_each_member's_sign": {"agree": 3, "disagree": 0}, "on_each_pair's_order": {"agree": 2, "disagree": 0, "too_close_to_tell": 1}, "mean_difference": -0.17, "mean_absolute_difference_as_percent_of_the_mean_size": 8.5, "mean_absolute_difference_in_changes_between_members_as_percent_of_their_mean_size": 33.9}}}, {"quantity": "the largest rise on the whole way from the reactants to the products, any desorption included, in eV", "methods_and_checks": ["Plane-wave PAW DFT on slabs in the DFT code, with no zero-point terms. A learned potential proposed the structures, r²SCAN+rVV10 converged them, and any other method is a single point on those. This sort of step missed our check against measurements. Against 6 measured barriers to the desorption of H₂ from Si, Ge and diamond, and of HCl and HBr from Ge, with zero-point terms added and the lowest of our mechanisms for each, r²SCAN+rVV10 was off by 0.33 eV on average (15% of their mean size), and too high in 4. On the same structures the error was 0.34 eV (15%) in HSE06-D3(BJ), 0.43 eV (19%) in rev-vdW-DF2, 0.49 eV (21%) in RPBE. Of 8 differences over 0.3 eV between those cases, r²SCAN+rVV10 had the right sign in 8, and was off by 0.63 eV (39%) on average. Most of the references rest on desorption peaks with an assumed prefactor, and are uncertain by about 15%. The largest misses, on diamond, are each for one mechanism. RPBE has no dispersion term, so can put a state that dispersion binds, as it does a large adsorbed molecule, far too high. The methods' agreement is therefore also counted without it."], "members": [{"member": "at facing atoms of two dimer rows (Ge–CH₃ and Sn–H)", "r²SCAN+rVV10": 1.8, "HSE06-D3(BJ)": 1.91, "rev-vdW-DF2": 1.58, "RPBE": 1.76}, {"member": "at neighbouring atoms of two dimers in one row (Ge–CH₃ and Sn–H)", "r²SCAN+rVV10": 2.42, "HSE06-D3(BJ)": 2.56, "rev-vdW-DF2": 2.1, "RPBE": 2.17}, {"member": "at the two atoms of one dimer (Ge–CH₃ and Sn–H)", "note": "Its own record lists a doubt.", "r²SCAN+rVV10": 1.81, "HSE06-D3(BJ)": 1.84, "rev-vdW-DF2": 1.55, "RPBE": 1.59}], "agreement": {"margin": 0.03, "all methods but RPBE": {"on_each_member's_sign": {"agree": 3, "disagree": 0}, "on_each_pair's_order": {"agree": 2, "disagree": 0, "too_close_to_tell": 1}}, "all methods": {"on_each_member's_sign": {"agree": 3, "disagree": 0}, "on_each_pair's_order": {"agree": 2, "disagree": 0, "too_close_to_tell": 1}}, "HSE06-D3(BJ) against r²SCAN+rVV10": {"on_each_member's_sign": {"agree": 3, "disagree": 0}, "on_each_pair's_order": {"agree": 2, "disagree": 0, "too_close_to_tell": 1}, "mean_difference": 0.0933, "mean_absolute_difference_as_percent_of_the_mean_size": 4.6, "mean_absolute_difference_in_changes_between_members_as_percent_of_their_mean_size": 17.7}, "rev-vdW-DF2 against r²SCAN+rVV10": {"on_each_member's_sign": {"agree": 3, "disagree": 0}, "on_each_pair's_order": {"agree": 2, "disagree": 0, "too_close_to_tell": 1}, "mean_difference": -0.267, "mean_absolute_difference_as_percent_of_the_mean_size": 13.3, "mean_absolute_difference_in_changes_between_members_as_percent_of_their_mean_size": 16.1}, "RPBE against r²SCAN+rVV10": {"on_each_member's_sign": {"agree": 3, "disagree": 0}, "on_each_pair's_order": {"agree": 2, "disagree": 0, "too_close_to_tell": 1}, "mean_difference": -0.17, "mean_absolute_difference_as_percent_of_the_mean_size": 8.5, "mean_absolute_difference_in_changes_between_members_as_percent_of_their_mean_size": 33.9}}}, {"quantity": "the reaction energy, in eV", "methods_and_checks": ["Plane-wave PAW DFT on slabs in the DFT code, with no zero-point terms. A learned potential proposed the structures, r²SCAN+rVV10 converged them, and any other method is a single point on those. This sort of step missed our check against measurements. Against 6 measured barriers to the desorption of H₂ from Si, Ge and diamond, and of HCl and HBr from Ge, with zero-point terms added and the lowest of our mechanisms for each, r²SCAN+rVV10 was off by 0.33 eV on average (15% of their mean size), and too high in 4. On the same structures the error was 0.34 eV (15%) in HSE06-D3(BJ), 0.43 eV (19%) in rev-vdW-DF2, 0.49 eV (21%) in RPBE. Of 8 differences over 0.3 eV between those cases, r²SCAN+rVV10 had the right sign in 8, and was off by 0.63 eV (39%) on average. Most of the references rest on desorption peaks with an assumed prefactor, and are uncertain by about 15%. The largest misses, on diamond, are each for one mechanism. RPBE has no dispersion term, so can put a state that dispersion binds, as it does a large adsorbed molecule, far too high. The methods' agreement is therefore also counted without it."], "members": [{"member": "at facing atoms of two dimer rows (Ge–CH₃ and Sn–H)", "r²SCAN+rVV10": 0.17, "HSE06-D3(BJ)": 0.11, "rev-vdW-DF2": -0.14, "RPBE": -0.46}, {"member": "at neighbouring atoms of two dimers in one row (Ge–CH₃ and Sn–H)", "r²SCAN+rVV10": 0.32, "HSE06-D3(BJ)": 0.27, "rev-vdW-DF2": -0.01, "RPBE": -0.34}, {"member": "at the two atoms of one dimer (Ge–CH₃ and Sn–H)", "note": "Its own record lists a doubt.", "r²SCAN+rVV10": 0.51, "HSE06-D3(BJ)": 0.49, "rev-vdW-DF2": 0.15, "RPBE": -0.18}], "agreement": {"margin": 0.03, "all methods but RPBE": {"on_each_member's_sign": {"agree": 1, "disagree": 1, "too_close_to_tell": 1}, "on_each_pair's_order": {"agree": 3, "disagree": 0}}, "all methods": {"on_each_member's_sign": {"agree": 0, "disagree": 3}, "on_each_pair's_order": {"agree": 3, "disagree": 0}}, "HSE06-D3(BJ) against r²SCAN+rVV10": {"on_each_member's_sign": {"agree": 3, "disagree": 0}, "on_each_pair's_order": {"agree": 3, "disagree": 0}, "mean_difference": -0.0433, "mean_absolute_difference_as_percent_of_the_mean_size": 13.0, "mean_absolute_difference_in_changes_between_members_as_percent_of_their_mean_size": 11.8}, "rev-vdW-DF2 against r²SCAN+rVV10": {"on_each_member's_sign": {"agree": 1, "disagree": 1, "too_close_to_tell": 1}, "on_each_pair's_order": {"agree": 3, "disagree": 0}, "mean_difference": -0.333, "mean_absolute_difference_as_percent_of_the_mean_size": 100.0, "mean_absolute_difference_in_changes_between_members_as_percent_of_their_mean_size": 14.7}, "RPBE against r²SCAN+rVV10": {"on_each_member's_sign": {"agree": 0, "disagree": 3}, "on_each_pair's_order": {"agree": 3, "disagree": 0}, "mean_difference": -0.66, "mean_absolute_difference_as_percent_of_the_mean_size": 198.0, "mean_absolute_difference_in_changes_between_members_as_percent_of_their_mean_size": 17.6}}}]}